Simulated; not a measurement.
{"formula": "Ge2SiO6", "space_group": "C2/c", "property": "point defect", "of": {"defect": "O vacancy", "site": ["O", "8f", 0.2485, 0.0496, 0.7076]}, "method": {"name": "r²SCAN supercell at one k-point, searched from several starting structures in PBEsol, corrected for its size, and set against HSE06's band edges", "program": "VASP 6.6.1, with our DFT code for the band edges and the permittivity, and pydefect 0.10.1 for the correction", "known_error": "Seven anion vacancies' levels were 0.6 eV from measured ones on average; formation energies were 0.5 eV off for Schottky and Frenkel pairs, nearly all in halides, and a like calculation of neutral oxygen vacancies was 0.8 eV off."}, "notes": ["The remaining notes are on the crystal's structure and ground state.", "The crystal's structure is within 0.1 Å of space group Ibam.", "The gap in r²SCAN is typically 20 to 30% too narrow, by our tests."], "caution": "Some of these results are doubtful; see the notes after them.", "values": {"host_band_gap_eV": 5.9, "stable_charges": [2, 0], "further_charges_may_be_stable": true, "transition_levels": [{"charges": "+2/0", "above_valence_band_eV": 1.61, "below_conduction_band_eV": 4.3}], "formation_energy_with_fermi_level_at_valence_band_top_eV": {"+2": -2.85, "0": 0.36}, "formation_energy_with_fermi_level_in_mid_gap_eV": 0.36, "growth_for_these_energies": {"favours_the_defect": "most", "chemical_potentials_from_elements_at_0_K_eV": {"O": -2.73}, "in_equilibrium_with": ["the phases into which the crystal would decompose, in its place", "elemental Ge", "solid GeO₂ from the Materials Project"]}, "opposite_growth": {"chemical_potentials_from_elements_at_0_K_eV": {"O": -1.1}, "in_equilibrium_with": ["the phases into which the crystal would decompose, in its place", "O₂ gas at 1000 K and 1 bar"], "adds_to_formation_energy_eV": 1.63}}, "structure": {"cell": {"a": 10.689, "b": 11.198, "c": 5.162, "beta": 118.77}, "sites": [["Ge", "8f", 0.2495, 0.0839, 0.378], ["Si", "4e", 0, 0.2509, 0.25], ["O", "8f", 0.0983, 0.3329, 0.537], ["O", "8f", 0.0989, 0.169, 0.1604], ["O", "8f", 0.2485, 0.0496, 0.7076]], "relaxed_in": "r²SCAN", "starting_structure": "a calculated one from the Alexandria database"}, "ground_state": {"method": "r²SCAN", "program": "our DFT code", "energy_above_hull_meV_per_atom": 76, "magnetic_order": "none"}, "notes_on_the_results": {"notes": ["Charges from +2 to 0 were calculated, in a supercell of 72 atoms whose images lie 10.6 Å apart. There, at one mean-value k-point, away from Γ, VASP relaxed ten defect structures with PBEsol, and then, with r²SCAN, the best at each charge that the defect held. A relaxation stops, often at its first step in the second functional, once it is predicted to gain under 4 meV more in the first or 8 meV in the second, and that gain is counted. One that runs out of steps may have up to 50 meV left. The size correction (after Kumagai and Oba) uses a static permittivity of 4.0 to 5.1 by axis. Of three sites it is on the one that is lowest at a charge of +2, by 0.38 and 0.43 eV in PBEsol. Its other charges were started only there, and on another site its levels may differ.", "Aligned by the mean electrostatic potential, HSE06's valence-band top lies 0.87 eV below r²SCAN's, and its conduction-band bottom 0.36 eV above r²SCAN's, whose gap is 4.68 eV with the supercell's settings. Unless it is said below, a deep level stays put while those edges move, so its depth changes by that edge's shift.", "The level (+2/0) takes more than one electron at once (negative U), and there the charge +1 lies 1.15 eV higher.", "At a charge of +2, one Ge atom nearby moves 1.3 Å away from the site, and then has 4 O at 1.72 to 2.03 Å, while one other Ge atom moves 0.8 Å away from the site. At a charge of 0, its 2 nearest Ge (at first 1.74 Å away) move about 0.3 Å inwards.", "These energies put the crystal 76 meV per atom above its competing phases of other formulas, so it is taken as level with them, which narrows the chemical potentials' range or fixes them.", "No run was made at a negative charge, since the search stops where PBEsol shows no level of the defect's own for more electrons, so such a state isn't ruled out.", "With the Fermi level at the valence-band top, the formation energy is −0.09 eV at a charge of +1. By these runs that charge is never stable.", "O₂ is taken as no richer than at 1000 K and 1 bar, and all else is at 0 K. With the Fermi level less than 1.42 eV above the valence-band top its energy is below zero, so it would form until it had pushed the Fermi level back. No growth is in equilibrium with so unstable a crystal. Its own atoms' chemical potentials are on average 0.08 eV higher than those that are used, and one element's may be many times that, which would shift the formation energies, but not the levels.", "Only the nearest neighbours are listed, so longer bonds may be left out. HSE06 often makes so wide a gap too narrow, by a few tenths of an eV or, in the widest, by over 2 eV, so levels may lie further from one edge or both than is given, and one just inside the true gap may be missed. The edges' error also passes into the formation energies of charged states, and of those with a shallow or localised carrier."]}, "run_times": {"this_property": ["Our DFT code, r²SCAN single point, 2 runs (18 atoms): 11 s (45 k-points) and 33 s (144 k-points) on 4 vCPUs (Intel Xeon).", "Our DFT code, HSE06 single point with band energies (18 atoms, 18 k-points, bands at 1 k-point): 44 s on 16 vCPUs (AMD EPYC).", "Our DFT code, r²SCAN single point with band energies (18 atoms, 81 k-points, bands at 4 k-points): 22 s on 4 vCPUs (Intel Xeon Platinum 8488C).", "Our DFT code, r²SCAN DFPT Γ-point phonons, permittivity and Born charges with their ground state (18 atoms, 45 k-points, further k-points of its own for the field's response): 25 s on 16 vCPUs (AMD EPYC).", "pydefect, finite-size charge corrections, 8 runs: 2 to 7 s each on 4 vCPUs (AMD EPYC), summing to 22 s.", "Its runs, timed or not, include those on the perfect crystal, and any on an element, but not those behind its hull of competing phases."]}}